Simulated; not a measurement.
{"material": "amorphous SiO₂/largely crystalline HfO₂ with an oxide layer of 50% P and 50% V, at 10.9×10¹⁴ cations/cm²", "family": "thinner and thicker dipole layers between amorphous silica and largely crystalline hafnia", "design": {"dopant": "P", "codopant": "V", "share": 50, "cations": 12}, "added_cations_1e14_per_cm2": {"P": 5.44, "V": 5.44}, "method": "Learned potentials made this structure. NEP89 quenched the two films, and PET-MAD relaxed them, and then, with every mass set to 25 u, melted the middle of the stack at 5000 K, held it at 3200 K for 4.5 ps, cooled it to 1400 K in 9 ps and then to 100 K, and relaxed it. r²SCAN at 500 eV (PAW, Γ point, dipole correction) then relaxed it for up to 12 steps, towards 0.12 eV/Å. Atoms tagged 0 stayed where the potentials put them, and those tagged 2 moved as one body. The undoped stacks' and crystalline oxides' values were calculated beforehand in the DFT code, with the same PAW files. A threshold shift is the vacuum step of a blank, which is the same stack with a layer of HfO₂, less this stack's. In trials with P alone, at eight cations a cell, no chain of bonds joined the silica to the hafnia in 3 of 16 cells. The shift of such a cell is that of two separate faces with the oxide between them, and not of a bonded gate stack. The blank's layer has as many cations as this one. What HSE06 adds to the blank is taken from a blank with eight. No cell was tested for whether bonds still join the silica to the hafnia.", "check_against_measurements": "At this dose the method failed its check. With La, Al and Y, mean shifts from the blank were 0.37 V off, where predicting no shift gives 0.29, though the three came out in the measured order. From the stack with no layer, which wasn't the check's zero, they were 0.20 V off. The measured values were interpolated or scaled from other doses, and the other elements and quantities are unchecked at this one. No measured shift was compared for P. No measured shift was compared for V.", "limits": "There is no silicon channel, gate metal or fixed charge, and the layer was put at the interface by hand. The potentials have no explicit long-range electrostatics. PET-MAD's energies favour large dipoles more than r²SCAN's do, so it probably exaggerates differences between layers. The slab's free faces can set its gap. The melt's height is fixed by an assumed volume for each oxide, which the added thickness mostly repeats.", "note": "This is one small glass. Its step scatters from glass to glass by 0.6 to 1.2 V, depending on the layer, so only the mean of many is a prediction. A state's shares are as the DFT code divides it among the atoms, and another division would give other shares.", "zero_of_the_shifts": "The blank only adds HfO₂ to HfO₂, which should shift nothing, yet its vacuum step lies 0.41 ± 0.05 V from that of the stack with no layer, for an unknown cause. So the zero of these shifts is unsure by about that much, and those from the blank were mostly more negative than the measured ones.", "r2SCAN": {"vacuum_step_hafnia_less_silica_eV": -0.218, "slab_gap_eV": 1.38, "highest_filled_state_shares": {"Si": 0.0, "O": 0.95, "Hf": 0.05, "V": 0.0, "P": 0.0}, "lowest_empty_state_shares": {"Si": 0.0, "O": 0.29, "Hf": 0.01, "V": 0.68, "P": 0.02}, "threshold_shift_V": -1.505, "largest_force_left_eV_per_angstrom": 1.66, "dopants": {"P": {"effective_coordination_number": 3.89, "oxygen_bond_angstrom": 1.539, "share_of_its_oxygens_on_Si": 0.14, "share_of_its_oxygens_on_Hf": 0.23}, "V": {"effective_coordination_number": 3.5, "oxygen_bond_angstrom": 1.708, "share_of_its_oxygens_on_Si": 0.05, "share_of_its_oxygens_on_Hf": 0.23}}, "Si_O_Si_bridges": 46, "oxygens_on_one_Si": 4, "O_O_bonds": 0}, "structure_from_the_learned_potentials": {"cell_angstrom": [10.5, 10.5, 32.0], "elements": "Si Si O O Si O O Si O Si Si Si O O O O Si Si O O O O Si O O O O O Si O Si O O O O O Si O Si O Si O O O O O O O O O Si O Si Si Si Si O Si O O O O O Si Si O O O O O O Si O O O O O O Hf O O O O O Hf O O Hf O Hf O O Hf O O O Hf Hf O Hf Hf O O Hf O O O O Hf Hf O Hf Hf Hf O O O O Hf O O O O O O O Hf O Hf Hf O O Hf O O O O Hf Hf Hf O Hf O O O O V O V O O O V P P O O O O O O P P O V O O O O O O O P O O O V O O O O P O O O V", "tags": "100111101110010111010010101001011010100111000111111010001110000100111010112212212112222221111121121222211212222121211112221111112122212121211122111111111111111111111111111111111111111111", "positions_angstrom": [[6.403, 3.363, 11.97], [10.06, 7.42, 6.299], [2.42, 7.739, 7.437], [3.772, 8.289, 9.815], [10.372, 0.052, 13.349], [0.703, 3.497, 9.421], [6.118, 5.862, 9.891], [6.4, 3.985, 6.845], [5.833, 0.054, 10.805], [2.14, 1.347, 11.966], [8.745, 1.952, 11.82], [7.18, 6.887, 5.992], [9.618, 8.591, 7.35], [2.152, 2.958, 11.75], [2.889, 2.609, 8.361], [0.635, 9.215, 9.661], [0.839, 3.592, 11.018], [7.288, 4.742, 9.573], [6.654, 5.325, 5.902], [0.647, 5.152, 11.326], [2.307, 5.9, 5.641], [6.117, 7.909, 5.262], [4.929, 5.269, 10.863], [0.992, 3.598, 6.835], [4.173, 4.131, 9.997], [8.722, 7.001, 5.433], [9.901, 7.355, 10.851], [6.251, 1.048, 8.409], [8.091, 9.01, 7.715], [5.623, 4.743, 12.25], [3.432, 8.661, 8.287], [1.604, 0.767, 10.58], [1.199, 0.95, 13.223], [0.709, 1.144, 8.283], [6.734, 3.437, 10.373], [4.889, 4.062, 7.415], [9.675, 5.834, 11.28], [2.571, 5.163, 8.116], [4.986, 8.916, 5.887], [1.938, 8.012, 11.64], [1.457, 0.028, 9.166], [10.473, 9.256, 12.435], [0.806, 8.001, 5.395], [0.138, 6.085, 7.06], [6.625, 2.439, 6.264], [5.516, 10.283, 13.448], [8.353, 7.513, 14.333], [9.059, 5.654, 12.766], [7.811, 3.009, 12.633], [8.708, 5.196, 10.159], [3.466, 7.763, 11.302], [2.778, 10.134, 8.28], [0.488, 8.495, 11.119], [1.266, 2.675, 8.17], [3.678, 4.028, 8.481], [6.469, 0.862, 6.784], [3.737, 6.203, 11.323], [5.106, 0.641, 12.117], [8.116, 1.285, 10.474], [7.447, 4.266, 8.044], [7.717, 10.283, 6.728], [4.834, 8.659, 7.493], [3.55, 8.438, 5.2], [6.997, 0.384, 9.714], [1.484, 5.181, 6.89], [7.299, 7.582, 7.478], [10.094, 2.729, 11.543], [7.768, 9.535, 9.215], [9.028, 0.746, 12.822], [5.354, 0.035, 5.859], [3.517, 0.552, 12.107], [2.321, 7.546, 5.822], [3.883, 8.114, 18.93], [8.995, 4.42, 18.184], [3.623, 4.388, 26.749], [6.068, 7.882, 26.796], [5.038, 4.132, 22.133], [6.388, 6.13, 24.984], [7.505, 0.882, 25.264], [2.857, 0.486, 17.33], [3.667, 6.127, 24.788], [8.016, 9.664, 21.139], [2.575, 8.183, 23.042], [8.922, 9.63, 24.787], [7.505, 4.382, 25.27], [8.876, 7.883, 26.745], [3.622, 0.883, 26.739], [2.256, 7.88, 25.266], [6.063, 0.878, 26.789], [1.178, 4.21, 21.573], [2.492, 0.827, 23.086], [3.75, 5.616, 18.622], [9.298, 9.613, 22.74], [0.33, 6.034, 21.344], [8.869, 0.884, 26.741], [1.113, 0.747, 19.258], [1.303, 7.816, 21.485], [10.17, 6.13, 26.373], [2.723, 9.846, 20.808], [2.256, 4.382, 25.27], [4.921, 9.628, 26.368], [6.387, 2.632, 24.982], [1.142, 9.631, 24.986], [6.685, 4.407, 21.228], [2.398, 4.247, 23.146], [6.067, 4.377, 26.8], [10.217, 4.285, 23.015], [8.915, 2.636, 24.788], [4.919, 6.129, 26.376], [2.253, 0.882, 25.269], [3.666, 2.638, 24.79], [9.226, 6.07, 22.723], [7.508, 7.88, 25.27], [3.774, 2.76, 22.698], [1.137, 6.13, 24.979], [10.272, 0.922, 22.934], [7.918, 6.059, 21.098], [7.707, 7.826, 22.991], [9.069, 2.598, 22.697], [8.874, 4.388, 26.746], [3.669, 9.628, 24.784], [1.136, 2.631, 24.979], [10.469, 2.642, 21.154], [5.506, 9.185, 21.6], [3.101, 6.592, 20.866], [7.533, 2.574, 21.288], [1.201, 0.935, 21.4], [7.756, 0.812, 23.138], [10.168, 9.63, 26.375], [6.993, 7.916, 21.076], [0.818, 7.878, 26.796], [0.812, 0.882, 26.798], [4.918, 2.631, 26.375], [2.648, 3.09, 17.273], [0.816, 4.378, 26.796], [7.724, 4.405, 23.086], [3.625, 7.881, 26.738], [3.77, 9.733, 22.56], [10.167, 2.631, 26.373], [2.118, 9.315, 18.699], [5.995, 3.74, 19.378], [6.654, 0.67, 21.413], [6.392, 9.629, 24.976], [8.915, 6.132, 24.788], [0.409, 6.835, 15.074], [1.251, 7.84, 19.489], [10.07, 0.851, 18.39], [8.449, 1.788, 15.266], [9.776, 5.45, 14.378], [8.077, 8.149, 19.124], [0.398, 4.379, 14.141], [1.705, 8.199, 16.837], [8.869, 8.541, 17.76], [4.042, 6.804, 19.705], [3.534, 1.794, 17.606], [4.529, 8.334, 12.413], [7.569, 9.915, 14.851], [0.257, 9.592, 21.322], [2.506, 2.598, 21.179], [4.88, 2.011, 16.856], [4.969, 1.086, 22.375], [8.657, 0.362, 15.525], [7.383, 8.336, 15.051], [10.126, 2.252, 17.305], [2.363, 4.666, 18.076], [1.432, 5.688, 16.987], [5.408, 2.18, 12.347], [10.271, 7.82, 22.982], [5.9, 8.114, 14.55], [9.904, 7.152, 17.295], [4.025, 2.007, 19.045], [3.548, 9.071, 14.663], [4.736, 8.978, 13.84], [10.02, 10.282, 14.948], [6.367, 0.984, 19.37], [8.784, 4.662, 15.582], [5.906, 2.325, 18.478], [7.436, 8.161, 16.582], [1.476, 4.433, 19.383], [5.513, 6.61, 20.159], [8.598, 10.462, 17.026], [0.782, 7.06, 16.536], [9.0, 1.109, 19.509], [10.32, 9.474, 18.191], [7.269, 2.692, 17.388], [8.782, 3.441, 16.963]]}, "structure_after_r2SCAN": {"cell_angstrom": [10.5, 10.5, 32.0], "elements": "Si Si O O Si O O Si O Si Si Si O O O O Si Si O O O O Si O O O O O Si O Si O O O O O Si O Si O Si O O O O O O O O O Si O Si Si Si Si O Si O O O O O Si Si O O O O O O Si O O O O O O Hf O O O O O Hf O O Hf O Hf O O Hf O O O Hf Hf O Hf Hf O O Hf O O O O Hf Hf O Hf Hf Hf O O O O Hf O O O O O O O Hf O Hf Hf O O Hf O O O O Hf Hf Hf O Hf O O O O V O V O O O V P P O O O O O O P P O V O O O O O O O P O O O V O O O O P O O O V", "tags": "100111101110010111010010101001011010100111000111111010001110000100111010112212212112222221111121121222211212222121211112221111112122212121211122111111111111111111111111111111111111111111", "positions_angstrom": [[6.491, 3.366, 11.968], [10.06, 7.42, 6.299], [2.42, 7.739, 7.437], [3.732, 8.24, 9.808], [10.314, 0.034, 13.307], [0.747, 3.561, 9.403], [6.088, 5.835, 9.904], [6.4, 3.985, 6.845], [5.775, 0.063, 10.822], [2.178, 1.348, 11.993], [8.77, 1.942, 11.781], [7.18, 6.887, 5.992], [9.618, 8.591, 7.35], [2.134, 2.955, 11.754], [2.889, 2.609, 8.361], [0.574, 9.257, 9.639], [0.819, 3.556, 11.009], [7.25, 4.708, 9.585], [6.654, 5.325, 5.902], [0.508, 5.048, 11.466], [2.307, 5.9, 5.641], [6.117, 7.909, 5.262], [4.905, 5.25, 10.89], [0.992, 3.598, 6.835], [4.122, 4.145, 10.01], [8.722, 7.001, 5.433], [9.872, 7.281, 10.804], [6.251, 1.048, 8.409], [8.091, 9.01, 7.715], [5.616, 4.685, 12.255], [3.432, 8.661, 8.287], [1.852, 0.686, 10.571], [1.173, 0.882, 13.175], [0.709, 1.144, 8.283], [6.653, 3.39, 10.341], [4.889, 4.062, 7.415], [9.584, 5.814, 11.392], [2.571, 5.163, 8.116], [4.986, 8.916, 5.887], [1.848, 7.971, 11.592], [1.471, 0.03, 9.169], [10.334, 9.295, 12.301], [0.806, 8.001, 5.395], [0.138, 6.085, 7.06], [6.625, 2.439, 6.264], [5.591, 10.17, 13.49], [7.848, 6.733, 14.991], [8.957, 5.799, 12.877], [7.999, 3.192, 12.482], [8.635, 5.126, 10.268], [3.39, 7.741, 11.299], [2.778, 10.134, 8.28], [0.41, 8.468, 11.056], [1.266, 2.675, 8.17], [3.678, 4.028, 8.481], [6.469, 0.862, 6.784], [3.739, 6.199, 11.402], [5.197, 0.634, 12.226], [8.069, 1.253, 10.491], [7.447, 4.266, 8.044], [7.717, 10.283, 6.728], [4.834, 8.659, 7.493], [3.55, 8.438, 5.2], [6.95, 0.362, 9.729], [1.484, 5.181, 6.89], [7.299, 7.582, 7.478], [10.191, 2.481, 11.366], [7.734, 9.522, 9.214], [8.977, 0.823, 12.891], [5.354, 0.035, 5.859], [3.615, 0.755, 12.331], [2.321, 7.546, 5.822], [3.301, 7.692, 19.436], [8.519, 4.056, 18.132], [2.853, 4.033, 27.068], [5.298, 7.528, 27.116], [4.268, 3.698, 22.354], [5.618, 5.776, 25.303], [6.735, 0.528, 25.583], [2.348, 0.336, 17.901], [2.897, 5.772, 25.107], [7.26, 9.296, 21.387], [1.833, 7.842, 23.303], [8.152, 9.275, 25.106], [6.736, 4.027, 25.589], [8.106, 7.528, 27.064], [2.852, 0.528, 27.058], [1.486, 7.525, 25.585], [5.293, 0.523, 27.108], [0.433, 3.855, 21.858], [1.723, 0.487, 23.409], [3.161, 5.233, 19.008], [8.523, 9.262, 23.058], [-0.45, 5.672, 21.602], [8.1, 0.53, 27.06], [0.276, 0.18, 19.517], [0.524, 7.442, 21.805], [9.4, 5.775, 26.692], [2.102, 9.658, 21.127], [1.487, 4.027, 25.59], [4.151, 9.273, 26.687], [5.617, 2.278, 25.301], [0.372, 9.276, 25.305], [5.946, 4.048, 21.55], [1.632, 3.88, 23.439], [5.297, 4.023, 27.119], [9.471, 3.925, 23.305], [8.145, 2.281, 25.107], [4.149, 5.774, 26.695], [1.483, 0.528, 25.588], [2.896, 2.284, 25.109], [8.482, 5.7, 23.055], [6.738, 7.525, 25.589], [2.999, 2.389, 23.004], [0.368, 5.775, 25.298], [9.508, 0.581, 23.255], [7.175, 5.705, 21.478], [6.952, 7.51, 23.339], [8.314, 2.244, 23.012], [8.104, 4.033, 27.065], [2.9, 9.273, 25.103], [0.366, 2.276, 25.298], [9.712, 2.278, 21.445], [4.75, 8.839, 21.95], [2.222, 6.11, 21.157], [6.783, 2.202, 21.612], [0.428, 0.586, 21.71], [6.984, 0.425, 23.427], [9.399, 9.275, 26.694], [6.22, 7.542, 21.446], [0.048, 7.523, 27.115], [0.042, 0.528, 27.117], [4.148, 2.276, 26.694], [1.979, 2.832, 17.406], [0.047, 4.024, 27.115], [6.958, 4.034, 23.411], [2.856, 7.526, 27.057], [3.045, 9.415, 22.935], [9.398, 2.276, 26.692], [1.744, 9.067, 19.145], [5.634, 3.524, 19.563], [5.893, 0.321, 21.699], [5.622, 9.274, 25.295], [8.146, 5.778, 25.107], [-0.075, 6.634, 15.514], [0.554, 7.78, 19.826], [9.315, 0.45, 18.574], [8.028, 1.274, 15.405], [9.424, 5.32, 14.561], [6.93, 7.356, 19.417], [0.168, 4.433, 14.249], [0.955, 8.116, 17.282], [7.955, 7.973, 18.286], [3.328, 6.339, 20.154], [2.96, 1.694, 17.902], [4.357, 8.417, 12.418], [7.689, 9.284, 14.831], [-0.446, 9.248, 21.723], [1.756, 2.222, 21.454], [4.282, 1.761, 17.104], [4.235, 0.734, 22.711], [8.583, -0.094, 15.558], [7.04, 7.913, 15.326], [9.592, 1.827, 17.488], [1.769, 4.335, 18.385], [0.938, 5.573, 17.458], [5.741, 2.088, 12.53], [9.51, 7.453, 23.294], [5.689, 7.909, 14.483], [9.253, 6.824, 17.703], [3.444, 2.21, 19.238], [3.499, 9.19, 14.705], [4.654, 8.97, 13.864], [9.999, 10.168, 14.872], [5.617, 0.791, 19.625], [8.532, 4.166, 15.545], [5.405, 2.144, 18.654], [6.701, 8.088, 16.834], [0.827, 4.026, 19.633], [4.722, 6.122, 20.762], [8.694, 9.904, 17.003], [0.142, 6.877, 17.014], [8.232, 1.015, 19.568], [8.825, 9.021, 19.099], [6.73, 2.349, 17.477], [8.301, 3.01, 16.977]]}, "run_times": ["melt and quench of 2 cells with the learned potential PET-MAD, 64 runs (186 atoms): 2,482 to 6,458 s each on 4 vCPUs (AMD EPYC, Intel Xeon).", "r²SCAN relaxation, 127 runs (186 atoms): 178 to 1,046 s each on 16 vCPUs (AMD EPYC, Intel Xeon).", "HSE06 single point, 4 runs (186 atoms): 775 to 1,343 s each on 16 vCPUs (AMD EPYC, Intel Xeon)."]}